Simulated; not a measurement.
{"formula": "LiBaSF", "space_group": "P4/nmm", "property": "effective masses", "method": {"name": "r²SCAN without spin–orbit coupling or phonons, as the bare bands' conductivity masses, averaged over each edge's carriers at 300 K", "program": "The DFT code and BoltzTraP2 26.3.1", "known_error": "In our tests against HSE06 with spin–orbit coupling, r²SCAN's mean masses were 8% off for the electrons of 12 semiconductors and 13% off for the holes of nine, which were mostly too light."}, "notes": ["A carrier's mass is the harmonic mean over directions.", "The distance to the next band is the least at one k-point, among the states within 0.1 eV of the edge.", "Spin–orbit coupling splits a degenerate valence top, and can make the holes' density-of-states mass lighter.", "Values are capped at 50 mₑ. A heavier mass is only rough, and the interpolation's noise can make it far too light.", "The remaining notes are on the crystal's structure and ground state.", "The gap in r²SCAN is typically 20 to 30% too narrow, by our tests."], "structure": {"origin_choice": 2, "cell": {"a": 4.177, "c": 9.135}, "sites": [["Li", "2a", 0.75, 0.25, 0], ["Ba", "2c", 0.25, 0.25, 0.3264], ["S", "2c", 0.25, 0.25, 0.8521], ["F", "2b", 0.75, 0.25, 0.5]], "relaxed_in": "r²SCAN", "starting_structure": "a calculated one from the Alexandria database"}, "values": {"electron_mass_mₑ": 0.8, "electron_masses_by_direction_mₑ": {"in the ab plane": 0.78, "along c": 0.84}, "electron_density_of_states_mass_mₑ": 0.79, "effective_density_of_conduction_states_at_300_K_per_cm3": 1.8e+19, "conduction_bottom_at": "Γ", "distance_to_the_next_conduction_band_eV": 0.02, "hole_mass_mₑ": 1.7, "hole_masses_by_direction_mₑ": {"in the ab plane": 1.1, "along c": "over 50"}, "hole_density_of_states_mass_mₑ": 5.3, "effective_density_of_valence_states_at_300_K_per_cm3": 3.1e+20, "valence_top_at": "Γ", "distance_to_the_next_valence_band_eV": 0.0}, "ground_state": {"method": "r²SCAN", "program": "dft", "energy_above_hull_meV_per_atom": 36, "magnetic_order": "none"}, "notes_on_the_results": {"notes": ["Holes, whose edge lies at Γ: 1.14 mₑ in the ab plane and 86 along c, with a harmonic mean of 1.70. Their density-of-states mass, with all bands and valleys, is 5.31 mₑ. Two bands meet at the edge, to within 5 meV."]}, "run_times": {"this_property": ["r²SCAN single point with band energies, 3 runs (8 atoms, 64 k-points): from 9 s (bands at 40 k-points) to 10 s (bands at 1 k-point) on 4 vCPUs (Intel Xeon), summing to 29 s.", "r²SCAN single point with band energies, 4 runs (8 atoms, 64 k-points): from 5 s (bands at 227 k-points) to 8 s (bands at 245 k-points) on 16 vCPUs (Intel Xeon), summing to 23 s.", "BoltzTraP2, band interpolation and Boltzmann transport (8 atoms, 5 bands, 627 irreducible k-points): 15 s on 4 vCPUs (AMD EPYC).", "Together these used 9.1 vCPU-minutes."]}}